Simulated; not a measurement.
{"formula": "HgC3NH4Cl2", "space_group": "P-1", "property": "phonon spectrum", "method": {"name": "harmonic phonons by finite displacements in r²SCAN+rVV10", "program": "The DFT code for the forces and phonopy 4.13 for the interpolation, with our own scripts for the force constants and sums", "known_error": "In our tests of r²SCAN on insulators without moments, the highest optical frequency at Γ, without any longitudinal shift, was typically 1.3% from the measured one (91 crystals) and the entropy at 298 K 1.2% (62), with nine in ten within about 6 and 4%, but one soft polar mode was 30% too low."}, "notes": ["The force constants are from frozen waves at 8 distinct wavevectors, on a superlattice that is at least 7 Å across.", "The LO–TO splitting is from Born charges and ε∞ found by perturbation theory with r²SCAN.", "The sums over the modes are given whether or not the crystal survives to each temperature, and leave out anharmonicity and thermal expansion.", "The low modes, which move whole molecules or free atoms against one another, weren't tested against measurement.", "An instability between the calculated wavevectors could be missed, as could a weak one to a uniform strain.", "The Debye temperature is that of a Debye spectrum with the same mean frequency, and can lie far from the usual one, which rests on the sound waves.", "The dispersion's lines are in the reciprocal axes of the conventional cell, and run from Γ up to the wave that doubles the primitive cell. A point with * is interpolated, which is least sure for the lowest branches, and can make a real mode imaginary. At ζ = 0 the longitudinal modes have their shift for that direction. On a superlattice under 10 Å across, a low mode with * can be off by half or more, as one was in our test of HfVGe. Here the interpolation may well make the lowest modes too soft.", "A negative frequency is an imaginary one.", "Wavevectors q are in the reciprocal axes of the conventional cell.", "The values leave out spin–orbit coupling.", "The remaining notes are on the crystal's structure and ground state.", "In a crystal of molecules, the gap in r²SCAN+rVV10 was typically 35 to 45% narrower than by G₀W₀ in our tests."], "caution": "Some of these results are doubtful; see the notes after them.", "structure": {"cell": {"a": 3.843, "b": 8.017, "c": 9.953, "alpha": 80.62, "beta": 86.34, "gamma": 80.18}, "sites": [["N", "2i", 0.0171, 0.3779, 0.1152], ["H", "2i", 0.083, 0.4111, 0.6765], ["H", "2i", 0.1038, 0.7868, 0.0079], ["H", "2i", 0.2535, 0.6991, 0.2443], ["H", "2i", 0.3492, 0.4768, 0.3091], ["Hg", "2i", 0.1337, 0.1245, 0.3101], ["C", "2i", 0.0565, 0.6579, 0.0048], ["C", "2i", 0.0751, 0.5363, 0.123], ["C", "2i", 0.1547, 0.5779, 0.2567], ["Cl", "2i", 0.3009, 0.7816, 0.5259], ["Cl", "2i", 0.3963, 0.0161, 0.819]], "relaxed_in": "r²SCAN+rVV10", "starting_structure": "a measured one from the Crystallography Open Database"}, "values": {"has_imaginary_modes": null, "highest_frequency_cm-1": 3166, "optical_frequencies_at_gamma_cm-1": [21, 35, 56, 58, 61, 72, 74, 83, 85, 94, 97, 99, 103, 105, 123, 136, 145, 147, 187, 187, 259, 266, 311, 316, 327, 339, 427, 427, 508, 510, 682, 758, 762, 880, 896, 949, 991, 1028, 1042, 1045, 1068, 1250, 1262, 1281, 1329, 1353, 1399, 1400, 1444, 1458, 1479, 1485, 1514, 1553, 1616, 3022, 3023, 3085, 3085, 3135, 3135, 3163, 3165], "frequencies_at_zone_boundary_cm-1": {"q = (0, 0, 1/2)": [13, 15, 26, 26, 42, 48, 56, 64, 73, 81, 83, 94, 95, 100, 101, 105, 105, 114, 136, 141, 154, 186, 188, 259, 265, 315, 318, 327, 339, 427, 427, 508, 510, 682, 758, 762, 880, 896, 949, 991, 1028, 1042, 1045, 1069, 1251, 1262, 1281, 1330, 1356, 1398, 1401, 1444, 1459, 1479, 1485, 1515, 1553, 1616, 3023, 3023, 3085, 3085, 3135, 3135, 3164, 3165], "q = (0, 1/2, 0)": [16, 23, 26, 39, 41, 47, 60, 69, 77, 78, 83, 86, 89, 92, 94, 111, 112, 118, 137, 144, 149, 186, 188, 260, 266, 314, 314, 329, 339, 428, 428, 508, 509, 682, 758, 762, 880, 896, 949, 991, 1028, 1042, 1045, 1069, 1250, 1262, 1280, 1333, 1354, 1398, 1399, 1444, 1459, 1479, 1485, 1515, 1553, 1617, 3022, 3023, 3085, 3085, 3135, 3135, 3163, 3165], "q = (0, 1/2, 1/2)": [21, 22, 24, 35, 37, 59, 59, 63, 73, 76, 79, 84, 90, 91, 95, 106, 111, 133, 136, 142, 143, 186, 188, 261, 265, 314, 316, 328, 338, 428, 429, 508, 509, 682, 758, 762, 880, 896, 950, 991, 1028, 1042, 1044, 1068, 1250, 1262, 1280, 1335, 1354, 1397, 1401, 1445, 1458, 1479, 1485, 1514, 1552, 1618, 3023, 3023, 3085, 3085, 3135, 3135, 3163, 3166], "q = (1/2, 1/2, 1/2)": [30, 39, 39, 50, 60, 67, 71, 78, 82, 88, 103, 104, 105, 112, 114, 121, 126, 135, 141, 152, 152, 170, 184, 269, 276, 318, 323, 332, 343, 429, 432, 508, 510, 680, 758, 762, 879, 897, 952, 995, 1033, 1045, 1048, 1067, 1248, 1260, 1280, 1330, 1355, 1391, 1393, 1451, 1459, 1464, 1474, 1512, 1551, 1614, 3024, 3024, 3085, 3086, 3135, 3135, 3163, 3165], "q = (1/2, 0, 0)": [31, 36, 39, 50, 61, 67, 74, 77, 82, 88, 100, 108, 108, 109, 116, 118, 130, 132, 142, 147, 152, 171, 185, 269, 276, 318, 321, 333, 343, 429, 434, 508, 510, 680, 758, 762, 880, 897, 951, 995, 1033, 1045, 1049, 1067, 1248, 1261, 1280, 1330, 1355, 1392, 1392, 1451, 1459, 1464, 1473, 1512, 1552, 1614, 3024, 3024, 3086, 3086, 3135, 3135, 3163, 3165], "q = (1/2, 1/2, 0)": [36, 37, 38, 44, 57, 66, 72, 79, 83, 88, 101, 106, 106, 116, 116, 119, 123, 136, 142, 149, 154, 170, 184, 270, 275, 319, 322, 332, 343, 429, 431, 508, 510, 680, 758, 762, 879, 897, 952, 996, 1033, 1045, 1048, 1067, 1248, 1260, 1279, 1330, 1355, 1392, 1392, 1451, 1459, 1464, 1473, 1512, 1551, 1614, 3024, 3024, 3086, 3086, 3135, 3135, 3163, 3165], "q = (1/2, 0, 1/2)": [37, 38, 43, 45, 59, 66, 76, 76, 81, 88, 101, 105, 107, 109, 119, 122, 129, 131, 143, 148, 150, 172, 186, 269, 276, 318, 321, 333, 343, 429, 434, 508, 510, 680, 758, 762, 880, 897, 951, 995, 1033, 1045, 1048, 1067, 1248, 1260, 1280, 1330, 1355, 1390, 1393, 1451, 1458, 1464, 1474, 1513, 1551, 1614, 3024, 3024, 3085, 3086, 3135, 3135, 3163, 3165]}, "dispersion_cm-1": {"(ζ, 0, 0)": {"ζ = 0": [0, 0, 0, 21, 35, 58, 59, 61, 72, 75, 85, 91, 94, 99, 100, 105, 117, 123, 141, 145, 147, 187, 187, 259, 266, 316, 322, 327, 339, 427, 431, 508, 510, 682, 758, 762, 880, 896, 949, 991, 1028, 1042, 1045, 1068, 1250, 1262, 1281, 1329, 1354, 1399, 1400, 1444, 1458, 1479, 1485, 1514, 1553, 1616, 3022, 3023, 3085, 3085, 3135, 3135, 3163, 3165], "ζ = 1/4*": [-12, 23, 28, 47, 51, 56, 66, 74, 76, 83, 93, 106, 107, 111, 115, 122, 124, 132, 135, 143, 149, 175, 180, 263, 269, 317, 321, 330, 341, 428, 432, 507, 510, 681, 758, 762, 880, 897, 950, 993, 1030, 1043, 1047, 1067, 1249, 1261, 1280, 1330, 1354, 1396, 1397, 1448, 1459, 1471, 1478, 1513, 1552, 1615, 3023, 3024, 3085, 3085, 3135, 3135, 3163, 3165], "ζ = 1/2": [31, 36, 39, 50, 61, 67, 74, 77, 82, 88, 100, 108, 108, 109, 116, 118, 130, 132, 142, 147, 152, 171, 185, 269, 276, 318, 321, 333, 343, 429, 434, 508, 510, 680, 758, 762, 880, 897, 951, 995, 1033, 1045, 1049, 1067, 1248, 1261, 1280, 1330, 1355, 1392, 1392, 1451, 1459, 1464, 1473, 1512, 1552, 1614, 3024, 3024, 3086, 3086, 3135, 3135, 3163, 3165]}, "(0, ζ, 0)": {"ζ = 0": [0, 0, 0, 21, 35, 58, 59, 62, 72, 82, 85, 90, 94, 99, 102, 105, 107, 123, 136, 145, 148, 187, 188, 259, 267, 313, 316, 328, 339, 427, 428, 508, 510, 682, 758, 762, 880, 896, 949, 991, 1028, 1042, 1045, 1070, 1251, 1262, 1281, 1329, 1353, 1399, 1400, 1444, 1460, 1479, 1485, 1515, 1553, 1616, 3022, 3023, 3085, 3085, 3135, 3135, 3163, 3165], "ζ = 1/4*": [11, 16, 24, 28, 36, 54, 60, 66, 74, 80, 85, 88, 91, 94, 96, 107, 112, 128, 133, 141, 151, 186, 188, 259, 266, 313, 315, 329, 339, 428, 428, 508, 510, 682, 758, 762, 880, 896, 949, 991, 1028, 1042, 1045, 1069, 1250, 1262, 1281, 1331, 1354, 1399, 1399, 1444, 1459, 1479, 1485, 1515, 1553, 1616, 3022, 3023, 3085, 3085, 3135, 3135, 3163, 3165], "ζ = 1/2": [16, 23, 26, 39, 41, 47, 60, 69, 77, 78, 83, 86, 89, 92, 94, 111, 112, 118, 137, 144, 149, 186, 188, 260, 266, 314, 314, 329, 339, 428, 428, 508, 509, 682, 758, 762, 880, 896, 949, 991, 1028, 1042, 1045, 1069, 1250, 1262, 1280, 1333, 1354, 1398, 1399, 1444, 1459, 1479, 1485, 1515, 1553, 1617, 3022, 3023, 3085, 3085, 3135, 3135, 3163, 3165]}, "(0, 0, ζ)": {"ζ = 0": [0, 0, 0, 21, 35, 58, 60, 68, 72, 81, 85, 92, 94, 97, 99, 105, 106, 123, 136, 145, 147, 187, 187, 259, 266, 316, 317, 328, 339, 427, 427, 508, 510, 682, 758, 762, 880, 896, 949, 991, 1028, 1042, 1045, 1069, 1251, 1262, 1281, 1329, 1356, 1399, 1400, 1444, 1458, 1479, 1485, 1515, 1553, 1616, 3022, 3023, 3085, 3085, 3135, 3135, 3164, 3165], "ζ = 1/4*": [8, 15, 19, 25, 34, 53, 60, 66, 73, 80, 84, 94, 95, 98, 99, 103, 107, 119, 136, 142, 152, 186, 188, 259, 266, 315, 318, 328, 339, 427, 427, 508, 510, 682, 758, 762, 880, 896, 949, 991, 1028, 1042, 1045, 1069, 1251, 1262, 1281, 1329, 1356, 1398, 1401, 1444, 1459, 1479, 1485, 1515, 1553, 1616, 3022, 3023, 3085, 3085, 3135, 3135, 3164, 3165], "ζ = 1/2": [13, 15, 26, 26, 42, 48, 56, 64, 73, 81, 83, 94, 95, 100, 101, 105, 105, 114, 136, 141, 154, 186, 188, 259, 265, 315, 318, 327, 339, 427, 427, 508, 510, 682, 758, 762, 880, 896, 949, 991, 1028, 1042, 1045, 1069, 1251, 1262, 1281, 1330, 1356, 1398, 1401, 1444, 1459, 1479, 1485, 1515, 1553, 1616, 3023, 3023, 3085, 3085, 3135, 3135, 3164, 3165]}}, "density_of_states": {"bin_width_cm-1": 200, "percent_of_modes": [35, 9, 6, 5, 6, 6, 10, 9, 2, 0, 0, 0, 0, 0, 0, 12]}, "mean_frequency_cm-1": 919, "mean_frequency_by_element_cm-1": {"N": 708, "H": 1629, "Hg": 67, "C": 834, "Cl": 157}, "debye_temperature_of_the_mean_frequency_K": 1763, "widest_gap_cm-1": 1404, "branch_groups": [{"branches": 21, "range_cm-1": [0, 154], "kinetic_energy_percent": {"Cl": 40, "Hg": 26, "C": 19}}, {"branches": 2, "range_cm-1": [170, 188], "kinetic_energy_percent": {"H": 57, "C": 30}}, {"branches": 2, "range_cm-1": [259, 276], "kinetic_energy_percent": {"Cl": 98}}, {"branches": 4, "range_cm-1": [311, 343], "kinetic_energy_percent": {"Cl": 39, "C": 28, "H": 15, "Hg": 11}}, {"branches": 2, "range_cm-1": [427, 434], "kinetic_energy_percent": {"C": 41, "N": 34, "H": 25}}, {"branches": 2, "range_cm-1": [507, 511], "kinetic_energy_percent": {"C": 69, "H": 21}}, {"branches": 1, "range_cm-1": [680, 682], "kinetic_energy_percent": {"N": 59, "C": 38}}, {"branches": 2, "range_cm-1": [758, 762], "kinetic_energy_percent": {"C": 55, "N": 25, "H": 19}}, {"branches": 1, "range_cm-1": [879, 881], "kinetic_energy_percent": {"C": 63, "N": 29}}, {"branches": 1, "range_cm-1": [896, 897], "kinetic_energy_percent": {"H": 75, "C": 25}}, {"branches": 1, "range_cm-1": [949, 952], "kinetic_energy_percent": {"H": 77, "C": 23}}, {"branches": 1, "range_cm-1": [991, 996], "kinetic_energy_percent": {"H": 64, "C": 30}}, {"branches": 1, "range_cm-1": [1028, 1033], "kinetic_energy_percent": {"H": 69, "C": 28}}, {"branches": 2, "range_cm-1": [1042, 1049], "kinetic_energy_percent": {"H": 58, "C": 41}}, {"branches": 1, "range_cm-1": [1067, 1070], "kinetic_energy_percent": {"N": 42, "C": 33, "H": 25}}, {"branches": 1, "range_cm-1": [1248, 1251], "kinetic_energy_percent": {"C": 63, "N": 32}}, {"branches": 1, "range_cm-1": [1260, 1262], "kinetic_energy_percent": {"C": 77, "H": 14}}, {"branches": 1, "range_cm-1": [1279, 1282], "kinetic_energy_percent": {"C": 52, "H": 47}}, {"branches": 1, "range_cm-1": [1329, 1335], "kinetic_energy_percent": {"H": 75, "C": 17}}, {"branches": 1, "range_cm-1": [1353, 1356], "kinetic_energy_percent": {"C": 55, "N": 27, "H": 18}}, {"branches": 2, "range_cm-1": [1390, 1401], "kinetic_energy_percent": {"H": 78, "C": 21}}, {"branches": 1, "range_cm-1": [1444, 1451], "kinetic_energy_percent": {"H": 92}}, {"branches": 3, "range_cm-1": [1458, 1485], "kinetic_energy_percent": {"H": 92}}, {"branches": 1, "range_cm-1": [1512, 1517], "kinetic_energy_percent": {"C": 58, "H": 34}}, {"branches": 1, "range_cm-1": [1551, 1553], "kinetic_energy_percent": {"C": 54, "N": 40}}, {"branches": 1, "range_cm-1": [1614, 1618], "kinetic_energy_percent": {"C": 76, "H": 12, "N": 12}}, {"branches": 2, "range_cm-1": [3022, 3024], "kinetic_energy_percent": {"H": 97}}, {"branches": 2, "range_cm-1": [3085, 3086], "kinetic_energy_percent": {"H": 91}}, {"branches": 2, "range_cm-1": [3135, 3135], "kinetic_energy_percent": {"H": 91}}, {"branches": 2, "range_cm-1": [3163, 3166], "kinetic_energy_percent": {"H": 92}}], "zero_point_energy_meV_per_atom": 170.9, "vibrational_free_energy_meV_per_atom": {"50 K": 170, "100 K": 167, "200 K": 155, "298 K": 138, "600 K": 60, "1000 K": -85}, "vibrational_entropy_J_per_K_mol_atoms": {"50 K": 3.7, "100 K": 8.2, "200 K": 14.7, "298 K": 19.4, "600 K": 29.8, "1000 K": 39.5}, "isochoric_heat_capacity_J_per_K_mol_atoms": {"50 K": 4.9, "100 K": 7.9, "200 K": 10.8, "298 K": 12.7, "600 K": 17.3, "1000 K": 20.5}, "isochoric_specific_heat_at_298_K_J_per_g_K": 0.43, "mean_on_site_force_constant_N_per_m": {"N": 614, "H": 225, "Hg": 121, "C": 804, "Cl": 69}, "rms_displacement_along_one_axis_at_298_K_Å": null, "rms_displacement_along_one_axis_at_0_K_Å": null, "rms_displacement_by_axis_at_298_K_Å": null}, "ground_state": {"method": "r²SCAN+rVV10", "program": "dft", "energy_above_hull_meV_per_atom": 227, "magnetic_order": "none"}, "notes_on_the_results": {"notes": ["No mode is imaginary at the wavevectors that were calculated. Between them the interpolation dips to 17i cm⁻¹ in a few modes, which is probably its own error. Calculated directly at q = (1/5, 0, 0), where it gave 17i, the lowest mode is 17 cm⁻¹.", "The optical frequencies at Γ are without the shift of the longitudinal modes, which takes none above the highest.", "The zone's boundary is listed only where a wave doubles the cell. The softest mode there has 70% of its kinetic energy on Hg and 23% on Cl, and moves the atoms mostly along a. H moves furthest.", "The displacements are unsettled and may be far off, and the sums at 50 to 200 K are less sure than the rest, since they rest on the longest waves, which the interpolation makes too soft.", "A mode at Γ or on the zone's boundary is too soft, beside the calculation's noise, to be sure of its frequency or that it's real."]}, "run_times": {"this_property": ["r²SCAN+rVV10 single point, 332 runs: from 5 s (22 atoms, 64 k-points) to 66 s (110 atoms, 12 k-points) on 16 vCPUs, summing to 1.7 h.", "r²SCAN DFPT permittivity and Born charges with their ground state (22 atoms, 56 k-points, further k-points of its own for the field's response): 24 s on 16 vCPUs (Intel Xeon).", "phonopy, phonon spectrum and thermal properties from given force constants (22 atoms): 10 s on 4 vCPUs (AMD EPYC).", "phonopy, phonon density of states from given force constants (22 atoms): 6 s on 4 vCPUs (AMD EPYC).", "phonopy, phonon dispersion from given force constants (22 atoms): 3 s on 4 vCPUs (AMD EPYC).", "Together these used 28 vCPU-hours."]}}